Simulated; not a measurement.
{"formula": "Sc5HfIn6", "space_group": "Immm", "property": "orbital make-up of the electronic states", "method": {"name": "r²SCAN, with Löwdin's projections of the states", "program": "our DFT code", "known_error": "In our tests on 61 crystals, our DFT code and VASP agreed within 0.05 eV on a centre and 1 point on a share nine times in ten, but another choice of orbitals often changes a share by 10 to 60% of itself, and typically moves a centre by 0.1 eV, or by 0.3 for an early metal's d and 0.7 for a metal's p."}, "notes": ["Our DFT code projects the states on free atoms' orbitals, made orthogonal by Löwdin's method, and our own script averages over energy, so counts and shares are approximate.", "A shell's centre is the mean energy of the middle 80% of its filled states, over all its element's atoms, and its marks are the means around their 10% and 90% points. Its count includes its share of the bonds, so a formally empty shell has one too.", "Energies are from the Fermi level, and states are counted down to −17 eV. A shell may have gaps between its marks, so its centre is a mean and needn't be a level. Weight in a distant band can pull a mark far out, and the centre too.", "Densities of states are of both spins, and are converged to about 5%, except beside narrow peaks and in dips. Those at the Fermi level are averaged over about 0.1 eV, so beside a steep edge they take in its tail.", "The rest of the states lies in shells that aren't named, such as most elements' outer s, or in no orbital, as between the atoms. Most metals' empty p shells aren't projected on, so their neighbours' counts and shares take in part of that weight.", "The d shell of Sc is wide enough to take in part of the neighbours' states, so its weight in the filled states and at the Fermi level can be too high.", "These states are calculated without spin–orbit coupling, which would split Hf 5d and In 5p.", "The remaining notes are on the crystal's structure and ground state.", "r²SCAN can give a metal moments that are too large, or that the real one lacks, and can choose the wrong order."], "caution": "The crystal's structure or ground state is in some doubt; see the notes after the results.", "structure": {"cell": {"a": 4.483, "b": 8.806, "c": 13.436}, "sites": [["Sc", "2a", 0, 0, 0], ["Sc", "4i", 0, 0, 0.3354], ["Sc", "4j", 0.5, 0, 0.1676], ["Hf", "2d", 0.5, 0, 0.5], ["In", "4h", 0, 0.2512, 0.5], ["In", "8l", 0, 0.2493, 0.1663]], "relaxed_in": "r²SCAN", "starting_structure": "a calculated one from the Alexandria database"}, "values": {"filled_shells": {"Sc 3d": {"electrons_per_atom": 1.9, "centre_eV": -1.48, "lower_mark_eV": -4.6, "upper_mark_eV": -0.3}, "Hf 5d": {"electrons_per_atom": 3.1, "centre_eV": -1.89, "lower_mark_eV": -5.2, "upper_mark_eV": -0.5}, "In 5s": {"electrons_per_atom": 1.1, "centre_eV": -6.03, "lower_mark_eV": -8.3, "upper_mark_eV": -2.8}, "In 5p": {"electrons_per_atom": 2.4, "centre_eV": -2.71, "lower_mark_eV": -6.5, "upper_mark_eV": -0.8}}, "states_at_the_fermi_level_per_eV_per_atom": 0.52, "mean_states_per_eV_per_atom_in_ranges_from_the_fermi_level": {"−1.5 to 0 eV": 0.63, "−0.3 to 0 eV": 0.52, "0 to 0.3 eV": 0.5, "0 to 1.5 eV": 0.69}, "shares_at_the_fermi_level_percent": {"Sc 3d": 63, "In 5p": 17, "Hf 5d": 11, "In 5s": 3, "the rest": 6}, "states_at_the_fermi_level_per_eV_per_atom_of_its_element": {"Sc 3d": 0.79, "Hf 5d": 0.68, "In 5s": 0.029, "In 5p": 0.18}}, "ground_state": {"method": "r²SCAN", "program": "our DFT code", "energy_above_hull_meV_per_atom": 11, "magnetic_order": "antiferromagnetic", "kind_of_order_is_decided_in_this_method": false}, "notes_on_the_results": {"notes": ["Within 1.5 eV of the Fermi level the density of states, per eV and atom and averaged over about 0.1 eV, is highest (1.03) at +1.10 eV. Within 1.5 eV of the Fermi level it is lowest (0.47) at −0.35 eV.", "The remaining notes are on the crystal's structure and ground state.", "The magnetic order is undecided, since the lowest states are too close to rank with confidence."]}, "run_times": {"this_property": ["Our DFT code, r²SCAN single point with density of states (24 atoms, 96 k-points, 600-point k-mesh for the density of states, spin-polarised): 3.4 min on 16 vCPUs (AMD EPYC)."]}}